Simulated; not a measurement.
{"property": "hyperfine couplings of a paramagnetic defect, as ESR and ENDOR would see them", "host": "monoclinic ZrO₂", "formula": "ZrO2", "defect": "Al on a site of Zr next to C on a site of O", "symbol": "Al_Zr–C_O", "charge": 2, "spin_S": "1/2", "lies_on": "site 2 of O's 2 kinds (3 Zr at a mean 2.09 Å in the crystal)", "method": "Every coupling is calculated by DFT, and not measured, in the plane-wave PAW program VASP 6.6.1 (a patched build), with the tensors as in Szász, Hornos, Marsman and Gali (Phys. Rev. B 88, 075202). Each is under its method's name: the screened hybrid HSE06; DD-PBE0, an unscreened hybrid with a share of 1/ε∞ = 0.206 of exact exchange (with ε∞ from r²SCAN in our DFT code); the meta-GGA r²SCAN; or the GGA PBEsol. With less exact exchange a trapped carrier tends to spread further. The cell has 144 sites, on r²SCAN's lattice from our DFT code, with the Γ point alone, a cutoff of 400 eV and the PAW files Al_GW, C, O and Zr_sv_GW. The starting structure and the spin came from an earlier search over sites, shapes and spins, in r²SCAN and HSE06 in our DFT code. HSE06 relaxed it at that spin, aiming at forces under 0.05 eV/Å. Each method was then made self-consistent at that one structure and spin, from HSE06's orbitals. The contact term includes VASP's perturbative term for the core's polarisation at C and O, which VASP finds with a GGA's potential in every method. It leaves out the frozen core's polarisation at Al and Zr. The calculation is scalar-relativistic, with no spin–orbit coupling, and so has no g shift and no orbital term. It has no vibrations either. Nuclear spins, moments and abundances are from EasySpin's table, after Stone (IAEA INDC(NDS)-0658 and 0650).", "lab_check": "For nuclei other than transition-metal guests' own, the method passed its check against 73 measured couplings of 45 centres: HSE06's median error in a coupling's size was 7%, with 65 within 30%. DD-PBE0's was 7%, r²SCAN's 10% and PBEsol's 19%. HSE06's median error in 16 measured quadrupole couplings' sizes was 8%, and 58 of 71 centres had the point group of their source's model. Signs weren't checked, and many of the measured values were read from abstracts or from others' tables. Another 8 measured centres have no finished calculation.", "known_error": "In tests in HSE06 on a few centres, the largest coupling of the atom with the most spin changed by up to 7% in a cell twice as large (5 centres, in SiC, AlN, Si₃N₄ and HfO₂), by up to 3% with a higher cutoff and finer grids (9 centres), and by under 1% when relaxed further (10). In the first two of those tests, weaker couplings changed by up to 11% and 6%. All of those were at the Γ point. For five more centres in smaller cells of InGaZnO₄, In₂O₃ and ZnO, three of them at a mean-value point, the higher cutoff and finer grids changed none by over 4%. In narrower gaps the spin reaches further, and the errors are larger: for Se⁺ in Si, in PBEsol, 512 sites on a mesh changed the nearest Si's coupling by about 20%, and a weaker one by over a factor of two. Each PAW file was tested on a few small radicals or free ions, against all-electron X2C in PySCF in the same functional, with the coupling's operator by our own code. Each isotope below has VASP's error in a for the worst test with s-like spin, and for the worst with pure p or d spin, whose a comes from polarisation alone, where there was such a test. Those errors are percentages of the all-electron HSE06 value, and a positive one lies on the side away from zero. With p or d spin, much of r²SCAN's and PBEsol's difference from HSE06 in a is this error in the core's treatment, so b and the atoms' spins compare the functionals more fairly. The field gradients weren't tested in that way. Quadrupole couplings of B, Zn, Ga, Ge and In may be somewhat off. Searching 61 defects again, with three times the random moves, found a lower state at 7 of their 183 stable charges (4%).", "definitions": "Couplings are for H = S·A·I, with the state's whole spin S, and include the sign of the isotope's magnetic moment. The isotropic part a is the contact term. The axial part b is half of the dipolar principal value of largest size, so an axial tensor has a + 2b along its axis and a − b across it. At g = 2, 28.0 MHz splits a line by 1 mT. Vzz is the electric field gradient's principal value of largest size, and η is |Vxx − Vyy|/|Vzz|. In the methods other than HSE06, b and Vzz are from the principal values whose axes lie nearest to HSE06's. An atom's spin is the net spin, in electrons, of all the space that is nearer to it than to any other atom, so a vacancy's is shared among its neighbours. The parts by angular momentum are those within its PAW sphere, which misses much of a diffuse orbital and can take in some of a neighbour's. Places are in Å from the defect's middle. They and the axes are in the Cartesian frame of the primitive cell below. A small v is a vacancy.", "notes": ["The quadrupole coupling of Al may be somewhat too small, through its PAW file.", "A small a of Zr is rough, and wasn't used in finding the point group. The couplings were calculated with VASP's fine grid doubled. "], "structure_in_HSE06": {"in_words": "One Al lies 0.78 Å from a 7-fold site of Zr, with 4 O at 1.81 to 1.94 Å and 1 C at 1.94 Å. One C lies between the sites, with 2 O at 1.34 to 1.38 Å, 1 Al at 1.94 Å and 1 Zr at 2.63 Å. A 3-fold site of O is empty, 2.66 Å from the Al and 1.77 Å from the C. Those two atoms are 1.94 Å apart.", "atoms_as_element_x_y_z_spin": ["Al 1.41 -0.06 0.28 0.03", "C -0.33 -0.78 -0.17 0.52", "O -0.74 -1.66 0.75 0.11", "O -0.38 -1.26 -1.46 0.07", "O 1.47 1.23 1.56 0.00", "O 2.25 -1.33 -0.82 0.01", "O 1.81 1.28 -1.01 0.00", "O 1.78 -1.26 1.75 0.00", "Zr -2.36 2.49 0.70 0.01", "Zr -1.89 0.10 -2.09 0.12", "O -3.13 1.30 -0.93 0.03", "O -1.44 1.56 2.34 0.01", "O -0.60 1.56 -2.65 0.00", "O -0.52 3.36 0.82 0.00", "O -3.01 -1.42 -0.81 0.01", "O 4.09 0.84 -0.11 0.00", "Zr 2.98 2.43 0.61 0.00"]}, "spin_on_all_atoms_by_element": {"HSE06": {"Al": 0.03, "C": 0.52, "O": 0.27, "Zr": 0.18}, "DD-PBE0": {"Al": 0.03, "C": 0.51, "O": 0.27, "Zr": 0.18}, "r²SCAN": {"Al": 0.03, "C": 0.52, "O": 0.27, "Zr": 0.18}, "PBEsol": {"Al": 0.03, "C": 0.46, "O": 0.3, "Zr": 0.21}}, "isotopes": {"¹³C": {"I": "1/2", "γ/2π_MHz/T": 10.708, "natural_abundance_percent": 1.07, "tests_on_radicals": {"with s-like spin": {"all_electron_a_in_HSE06_MHz": 288, "VASP's_error_percent": {"HSE06": 1, "r²SCAN": 9, "PBEsol": 5}}, "with pure p spin": {"all_electron_a_in_HSE06_MHz": 83.2, "VASP's_error_percent": {"HSE06": 5, "r²SCAN": 40, "PBEsol": 19}}, "VASP's_error_in_b_in_HSE06_percent": 3}}, "²⁷Al": {"I": "5/2", "γ/2π_MHz/T": 11.103, "Q_barn": 0.1466, "natural_abundance_percent": 100.0, "tests_on_radicals": {"with s-like spin": {"all_electron_a_in_HSE06_MHz": 640, "VASP's_error_percent": {"HSE06": -1, "r²SCAN": -5, "PBEsol": 0}}, "with pure p spin": {"all_electron_a_in_HSE06_MHz": -118, "VASP's_error_percent": {"HSE06": 4, "r²SCAN": 11, "PBEsol": -4}}, "VASP's_error_in_b_in_HSE06_percent": 0}}, "¹⁷O": {"I": "5/2", "γ/2π_MHz/T": -5.774, "Q_barn": -0.0256, "natural_abundance_percent": 0.038, "tests_on_radicals": {"with s-like spin": {"all_electron_a_in_HSE06_MHz": -275, "VASP's_error_percent": {"HSE06": 3, "r²SCAN": 15, "PBEsol": 6}}, "with pure p spin": {"all_electron_a_in_HSE06_MHz": -58.8, "VASP's_error_percent": {"HSE06": 5, "r²SCAN": 69, "PBEsol": 19}}, "VASP's_error_in_b_in_HSE06_percent": 2}}, "⁹¹Zr": {"I": "5/2", "γ/2π_MHz/T": -3.975, "Q_barn": -0.176, "natural_abundance_percent": 11.22, "tests_on_radicals": {"with pure d spin": {"all_electron_a_in_HSE06_MHz": 241, "VASP's_error_percent": {"HSE06": 16, "r²SCAN": 58}}, "with s-like spin": {"all_electron_a_in_HSE06_MHz": -255, "VASP's_error_percent": {"HSE06": -12, "r²SCAN": -9, "PBEsol": -10}}, "VASP's_error_in_b_in_HSE06_percent": 0}}}, "about_the_shells": "No symmetry was imposed on the runs. The approximate point group has those of the crystal's operations that keep the nearby atoms within 0.07 Å (0.2 Å in a flexible network, if its bonds match), and the main spins and their couplings within 15%, in HSE06 or on a mesh if one was run. Spins and tensors are averaged over it, since the supercell and its k-point often have less symmetry than the defect. Where they split like nuclei by more than that, the group found is too low. A shell is the nuclei of one element that lie about as far from the defect's middle and whose principal values match within about 5% of the largest, by symmetry or by chance. Its values are their mean, and its place, neighbours and axis are those of one of them. Only the defect's own atoms, those with the most spin and the most strongly coupled are given, and none that lies nearly as close to the defect's image in the next cell. The values are for one frozen structure, whose spin can be gathered on fewer atoms than ESR finds. A real centre that hops or tunnels between like distortions shows their average, and one on another of the host's sites may differ.", "approximate_point_group": "C1", "shells": [{"nucleus": "¹³C", "count": 1, "role": "the defect's own and the one with the most spin in HSE06", "place_Å": "-0.33 -0.78 -0.17", "neighbours": "2 O at 1.34 to 1.38 Å, 1 Al at 1.94 Å and 1 Zr at 2.63 Å", "spin_on_each_atom": {"HSE06": 0.521, "DD-PBE0": 0.514, "r²SCAN": 0.518, "PBEsol": 0.46}, "spin_in_its_sphere_in_HSE06": {"s": 0.017, "p": 0.261}, "isotropic_a_MHz": {"HSE06": 54.3, "DD-PBE0": 50.9, "r²SCAN": 101, "PBEsol": 34.3}, "core's_part_of_a_in_HSE06_MHz": -58.3, "axial_b_MHz": {"HSE06": 52.9, "DD-PBE0": 52.2, "r²SCAN": 55.3, "PBEsol": 45.9}, "principal_values_in_HSE06_MHz": [160, 3.25, -0.32], "axis_of_b_in_HSE06": "0.90 -0.42 0.08"}, {"nucleus": "²⁷Al", "count": 1, "role": "the defect's own", "place_Å": "1.41 -0.06 0.28", "from_the_nearest_atom_with_the_most_spin_Å": 1.94, "neighbours": "4 O at 1.81 to 1.94 Å and 1 C at 1.94 Å", "spin_on_each_atom": {"HSE06": 0.034, "DD-PBE0": 0.034, "r²SCAN": 0.031, "PBEsol": 0.033}, "spin_in_its_sphere_in_HSE06": {"s": 0.011, "p": 0.015, "d": 0.007}, "isotropic_a_MHz": {"HSE06": 101, "DD-PBE0": 102, "r²SCAN": 94.4, "PBEsol": 103}, "axial_b_MHz": {"HSE06": 8.08, "DD-PBE0": 8.02, "r²SCAN": 7.82, "PBEsol": 7.35}, "principal_values_in_HSE06_MHz": [117, 93.9, 92.4], "axis_of_b_in_HSE06": "0.77 0.59 0.21", "quadrupole_coupling_eQVzz/h_MHz": {"HSE06": -8.24, "DD-PBE0": -8.21, "r²SCAN": -7.96, "PBEsol": -7.99}, "η_in_HSE06": 0.42}, {"nucleus": "¹⁷O", "count": 1, "place_Å": "-0.74 -1.66 0.75", "from_the_nearest_atom_with_the_most_spin_Å": 1.34, "neighbours": "1 C at 1.34 Å and 2 Zr at 2.10 to 2.36 Å", "spin_on_each_atom": {"HSE06": 0.11, "DD-PBE0": 0.111, "r²SCAN": 0.105, "PBEsol": 0.113}, "spin_in_its_sphere_in_HSE06": {"s": 0.002, "p": 0.078}, "isotropic_a_MHz": {"HSE06": -10.3, "DD-PBE0": -9.18, "r²SCAN": -19.3, "PBEsol": -2.77}, "core's_part_of_a_in_HSE06_MHz": 14.3, "axial_b_MHz": {"HSE06": -18.6, "DD-PBE0": -18.6, "r²SCAN": -17.4, "PBEsol": -17.8}, "principal_values_in_HSE06_MHz": [-47.6, 8.88, 7.74], "axis_of_b_in_HSE06": "0.89 -0.45 -0.03", "quadrupole_coupling_eQVzz/h_MHz": {"HSE06": -6.96, "DD-PBE0": -6.9, "r²SCAN": -6.85, "PBEsol": -6.39}, "η_in_HSE06": 0.59}, {"nucleus": "⁹¹Zr", "count": 1, "place_Å": "1.13 -2.48 -2.46", "from_the_nearest_atom_with_the_most_spin_Å": 3.21, "neighbours": "7 O at 2.08 to 2.30 Å", "spin_on_each_atom": {"HSE06": 0.015, "DD-PBE0": 0.015, "r²SCAN": 0.015, "PBEsol": 0.016}, "spin_in_its_sphere_in_HSE06": {"s": 0.004, "p": 0.001, "d": 0.01}, "isotropic_a_MHz": {"HSE06": -23.0, "DD-PBE0": -22.6, "r²SCAN": -20.9, "PBEsol": -23.7}, "axial_b_MHz": {"HSE06": -2.48, "DD-PBE0": -2.51, "r²SCAN": -2.32, "PBEsol": -2.73}, "principal_values_in_HSE06_MHz": [-28.0, -20.7, -20.3], "axis_of_b_in_HSE06": "0.68 -0.56 -0.48", "quadrupole_coupling_eQVzz/h_MHz": {"HSE06": -31.1, "DD-PBE0": -31.1, "r²SCAN": -30.0, "PBEsol": -31.1}, "η_in_HSE06": 0.23}, {"nucleus": "¹⁷O", "count": 1, "place_Å": "-0.38 -1.26 -1.46", "from_the_nearest_atom_with_the_most_spin_Å": 1.38, "neighbours": "1 C at 1.38 Å and 2 Zr at 2.13 to 2.19 Å", "spin_on_each_atom": {"HSE06": 0.069, "DD-PBE0": 0.069, "r²SCAN": 0.067, "PBEsol": 0.071}, "spin_in_its_sphere_in_HSE06": {"s": 0.001, "p": 0.036}, "isotropic_a_MHz": {"HSE06": -5.85, "DD-PBE0": -5.38, "r²SCAN": -13.7, "PBEsol": -2.16}, "core's_part_of_a_in_HSE06_MHz": 6.91, "axial_b_MHz": {"HSE06": -10.8, "DD-PBE0": -10.8, "r²SCAN": -10.3, "PBEsol": -10.4}, "principal_values_in_HSE06_MHz": [-27.5, 5.82, 4.09], "axis_of_b_in_HSE06": "0.85 -0.48 -0.23", "quadrupole_coupling_eQVzz/h_MHz": {"HSE06": -6.79, "DD-PBE0": -6.74, "r²SCAN": -6.67, "PBEsol": -6.3}, "η_in_HSE06": 0.8}, {"nucleus": "⁹¹Zr", "count": 1, "place_Å": "-1.89 0.10 -2.09", "from_the_nearest_atom_with_the_most_spin_Å": 2.63, "neighbours": "6 O at 2.02 to 2.29 Å and 1 C at 2.63 Å", "spin_on_each_atom": {"HSE06": 0.119, "DD-PBE0": 0.12, "r²SCAN": 0.119, "PBEsol": 0.129}, "spin_in_its_sphere_in_HSE06": {"s": 0.008, "p": 0.003, "d": 0.069, "f": 0.001}, "axial_b_MHz": {"HSE06": -7.96, "DD-PBE0": -8.0, "r²SCAN": -7.64, "PBEsol": -8.21}, "principal_values_in_HSE06_MHz": [20.5, 13.6, -6.85], "axis_of_b_in_HSE06": "0.14 0.44 0.89", "quadrupole_coupling_eQVzz/h_MHz": {"HSE06": 51.9, "DD-PBE0": 51.7, "r²SCAN": 51.8, "PBEsol": 50.2}, "η_in_HSE06": 0.31}, {"nucleus": "¹⁷O", "count": 1, "place_Å": "2.25 -1.33 -0.83", "from_the_nearest_atom_with_the_most_spin_Å": 2.72, "neighbours": "1 Al at 1.88 Å and 3 Zr at 2.19 to 2.30 Å", "spin_on_each_atom": {"HSE06": 0.014, "DD-PBE0": 0.014, "r²SCAN": 0.015, "PBEsol": 0.015}, "spin_in_its_sphere_in_HSE06": {"s": 0.001, "p": 0.009}, "isotropic_a_MHz": {"HSE06": -8.08, "DD-PBE0": -7.91, "r²SCAN": -8.81, "PBEsol": -6.91}, "core's_part_of_a_in_HSE06_MHz": 1.51, "axial_b_MHz": {"HSE06": -2.23, "DD-PBE0": -2.23, "r²SCAN": -2.44, "PBEsol": -2.24}, "principal_values_in_HSE06_MHz": [-12.5, -5.88, -5.82], "axis_of_b_in_HSE06": "0.91 -0.23 -0.35", "quadrupole_coupling_eQVzz/h_MHz": {"HSE06": 0.95, "DD-PBE0": 0.92, "r²SCAN": 0.79, "PBEsol": 0.77}, "η_in_HSE06": 0.97}, {"nucleus": "⁹¹Zr", "count": 1, "place_Å": "0.23 -2.41 2.77", "from_the_nearest_atom_with_the_most_spin_Å": 3.41, "neighbours": "7 O at 2.03 to 2.36 Å", "spin_on_each_atom": {"HSE06": 0.01, "DD-PBE0": 0.011, "r²SCAN": 0.012, "PBEsol": 0.014}, "spin_in_its_sphere_in_HSE06": {"s": 0.002, "d": 0.006}, "isotropic_a_MHz": {"HSE06": -6.49, "DD-PBE0": -6.54, "r²SCAN": -5.68, "PBEsol": -7.03}, "axial_b_MHz": {"HSE06": -1.05, "DD-PBE0": -1.08, "r²SCAN": -1.02, "PBEsol": -1.24}, "principal_values_in_HSE06_MHz": [-8.6, -5.56, -5.31], "axis_of_b_in_HSE06": "0.41 -0.19 0.89", "quadrupole_coupling_eQVzz/h_MHz": {"HSE06": -37.3, "DD-PBE0": -37.3, "r²SCAN": -36.6, "PBEsol": -37.2}, "η_in_HSE06": 0.41}], "agreement_between_methods": {"about": "Each is against HSE06. The overlap is 1 − Σ|s − s′|/Σ(|s| + |s′|) over all atoms, and is 1 where their spins are the same. The counts and the mean are over the shells above that have a principal value of 5 MHz or more in HSE06, and the mean is of the changes' sizes, in the principal value whose axis lies nearest to that of HSE06's largest. DD-PBE0 has nearly HSE06's share of exact exchange in this host, so their agreement is little test.", "DD-PBE0": {"overlap_of_the_atoms'_spins": 0.99, "shells_with_the_same_sign_of_a": "8 of 8", "same_strongest_shell": true, "mean_change_in_the_largest_principal_value_percent": 2}, "r²SCAN": {"overlap_of_the_atoms'_spins": 0.99, "shells_with_the_same_sign_of_a": "8 of 8", "same_strongest_shell": true, "mean_change_in_the_largest_principal_value_percent": 15}, "PBEsol": {"overlap_of_the_atoms'_spins": 0.94, "shells_with_the_same_sign_of_a": "8 of 8", "same_strongest_shell": true, "mean_change_in_the_largest_principal_value_percent": 12}}, "host_crystal": {"space_group": "P2_1/c", "primitive_cell_Å": ["5.1534 0.0000 -0.0098", "0.0000 5.2249 0.0000", "-0.8617 0.0000 5.2606"], "supercell_matrix": [[-1, -2, -1], [1, -2, 1], [-2, 1, 1]], "nearest_image_Å": 12.5}, "run_times": ["a rough start in PBEsol or PBEsol+U, an HSE06 relaxation, and the couplings in HSE06 and then in the three other methods, in VASP (144 atoms): 17,159 s on 16 vCPUs (AMD EPYC)."]}